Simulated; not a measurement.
{"formula": "Rb2CuFeCl6", "space_group": "Fm-3m", "property": "orbital make-up of the electronic states", "method": {"name": "r²SCAN+U (U = 2.5 eV on Fe), with Löwdin's projections of the states", "program": "our DFT code", "known_error": "In our tests on eleven compounds of Cr to Ni, VASP's U, which acts on other orbitals than our DFT code's, gave the d states 1 to 9 points more of the valence edge, in one made the lowest empty state another band's, and moved the d states' centre up by up to 0.4 eV and the anion's p down by up to 0.6 in the five where those were compared, while another choice of orbitals often changes a share by 10 to 60% of itself."}, "notes": ["Our DFT code projects the states on free atoms' orbitals, made orthogonal by Löwdin's method, and our own script averages over energy, so counts and shares are approximate.", "A shell's centre is the mean energy of the middle 80% of its filled states, over all its element's atoms, and its marks are the means around their 10% and 90% points. Its count includes its share of the bonds, so a formally empty shell has one too.", "Energies are from the valence-band top, and states are counted down to −12 eV, or −17 for Rb 4p and Cl 3p. A shell may have gaps between its marks, so its centre is a mean and needn't be a level. Weight in a distant band can pull a mark far out, and the centre too.", "The U lowers the filled states of the shell that it acts on and raises the empty ones, so these figures depend on its size.", "The shares of the highest filled and the lowest empty state are means over any states that are degenerate with them. Those within 0.3 eV can differ, since a flatter band nearby can outweigh that state.", "The rest of the states lies in shells that aren't named, such as most elements' outer s, or in no orbital, as between the atoms. Most metals' empty p shells aren't projected on, so their neighbours' counts and shares take in part of that weight.", "These states are calculated without spin–orbit coupling, which would split Rb 4p.", "The remaining notes are on the crystal's structure and ground state.", "r²SCAN binds monovalent Cu in halides too weakly against divalent Cu and the metal, by 0.3 to 0.5 eV for each Cu atom in our tests against measurement. So it makes the real CuCl, CuBr and CuI unstable, and halides with less Cu too stable.", "In our tests on five chlorides and bromides, the gap in r²SCAN with a U was up to 1.5 eV too narrow.", "r²SCAN+U can choose the wrong magnetic order, or give one to a crystal that really has none."], "caution": "The crystal's structure or ground state is in some doubt; see the notes after the results.", "structure": {"cell": {"a": 9.869}, "sites": [["Rb", "8c", 0.25, 0.25, 0.25], ["Cu", "4a", 0, 0, 0], ["Fe", "4b", 0.5, 0.5, 0.5], ["Cl", "24e", 0.2533, 0, 0]], "relaxed_in": "r²SCAN+U (U = 2.5 eV on Fe)", "starting_structure": "a calculated one from the Open Quantum Materials Database"}, "values": {"filled_shells": {"Rb 4p": {"electrons_per_atom": 6.0, "centre_eV": -10.12, "lower_mark_eV": -10.2, "upper_mark_eV": -10.1}, "Cu 3d": {"electrons_per_atom": 9.7, "centre_eV": -1.15, "lower_mark_eV": -3.2, "upper_mark_eV": -0.5}, "Fe 3d": {"electrons_per_atom": 5.9, "centre_eV": -6.53, "lower_mark_eV": -7.2, "upper_mark_eV": -2.4}, "Cl 3p": {"electrons_per_atom": 5.6, "centre_eV": -3.16, "lower_mark_eV": -5.1, "upper_mark_eV": -1.8}}, "shares_within_0.3_eV_of_the_valence_band_top_percent": {"Cu 3d": 63, "Cl 3p": 29, "Fe 3d": 5, "the rest": 3}, "shares_within_0.3_eV_of_the_conduction_band_bottom_percent": {"Fe 3d": 56, "Cl 3p": 28, "Cu 3d": 11, "the rest": 5}, "shares_of_the_highest_filled_state_percent": {"Cu 3d": 64, "Cl 3p": 32, "Fe 3d": 1, "the rest": 3}, "shares_of_the_lowest_empty_state_percent": {"Fe 3d": 62, "Cl 3p": 24, "Cu 3d": 8, "the rest": 6}}, "ground_state": {"method": "r²SCAN+U", "program": "our DFT code", "energy_above_hull_meV_per_atom": 28, "magnetic_order": "antiferromagnetic"}, "notes_on_the_results": {"notes": ["The highest energy at which Rb 4p holds most of the states is −10.04 eV, and the next band begins 2.65 eV above that.", "The remaining notes are on the crystal's structure and ground state.", "In its magnetic order, a distortion strains the crystal by up to 2.1% and shifts atoms by up to 0.09 Å, which is averaged out in the structure that is given."]}, "run_times": {"this_property": ["Our DFT code, r²SCAN+U single point with density of states (20 atoms, 48 k-points, 384-point k-mesh for the density of states, spin-polarised): 82 s on 16 vCPUs (Intel Xeon)."]}}